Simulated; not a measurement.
{"formula": "Sc2Hf3Zr", "space_group": "C2/c", "property": "Bader charges", "method": {"name": "r²SCAN, with Bader's analysis of the density", "program": "our DFT code", "known_error": "In our tests on over 100 crystals, our DFT code's and VASP's mean charges of an element differed by 0.01 e in the median, and by about 0.3 e at most, in perchlorates, where our DFT code's match a calculation with all the electrons."}, "notes": ["Sites are numbered by element in the order of the structure's list, and are given only where an element's atoms differ by 0.05 e or more.", "A Bader charge is not an oxidation state: in a salt it's usually smaller, and in an alloy it also counts how the atoms share the space.", "Our own script averages the atoms' charges, and gives any maximum of the density on a bond between two like atoms of a non-metal or metalloid to those atoms.", "Electrons between the atoms, as in an electride, count as an atom's unless the density has a maximum there.", "The values leave out spin–orbit coupling."], "values": {"mean_charges_e": {"Sc": 1.18, "Hf": -0.91, "Zr": 0.36}, "charges_of_unlike_sites_e": {"Hf1": -0.62, "Hf2": -1.05}, "mean_basin_volumes_Å3": {"Sc": 13.7, "Hf": 30.1, "Zr": 21.2}}, "structure": {"cell": {"a": 15.742, "b": 6.487, "c": 5.601, "beta": 103.82}, "sites": [["Sc", "8f", 0.1666, 0.1246, 0.0277], ["Hf", "4e", 0, 0.1302, 0.25], ["Hf", "8f", 0.165, 0.3762, 0.5226], ["Zr", "4e", 0, 0.6236, 0.25]], "relaxed_in": "r²SCAN", "starting_structure": "a calculated one from the Alexandria database"}, "ground_state": {"method": "r²SCAN", "program": "our DFT code", "energy_above_hull_meV_per_atom": 59, "magnetic_order": "none"}, "run_times": {"this_property": ["Our DFT code, r²SCAN single point with Bader charges (12 atoms, 336 k-points): 46 s on 16 vCPUs (Intel Xeon)."]}}